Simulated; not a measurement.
{"defect": "a dangling bond on Si, backed by two C and one N", "passivant": "B in place of the Si", "place": "0.7 Å into the 4H-SiC from interface 1, 4H-SiC(11-20) under nitrided SiO₂", "stack": "nitrided SiO₂ on 4H-SiC(11-20)", "series": ["one dangling bond's passivants (at H162, a dangling bond on Si, backed by two C and one N) in a stack of nitrided SiO₂ on 4H-SiC(11-20), by the passivant", "B in place of the Si on the dangling bonds in a stack of nitrided SiO₂ on 4H-SiC(11-20)"], "model": "The clean cell has 251 atoms and is 10.7 × 10.1 Å in the plane. It repeats 15 Å of 4H-SiC and 12 Å of amorphous SiO₂, with no vacuum. In the plane the 4H-SiC has r²SCAN's lattice constant (a = 3.078 Å). The film is one small, fully bonded network of about 2.3 g/cm³, which stands in for the glass. Each face has seven Si–O and one C–Si bonds to the film, with six threefold N atoms in place of C. The cell is one of 48 networks that were annealed by switching bonds under a model of springs, with four H atoms on chosen sorts of site. The learned potential PET-MAD relaxed the lowest, and r²SCAN chose among eight for a low energy, a clean gap, a small field in the channel and a usual density. The cell was aged until 47 anneals and pushes with PET-MAD proposed nothing that r²SCAN put 0.01 eV lower. r²SCAN then relaxed its atoms and its period. A real interface has many local structures, and this is only one.", "method": "Plane-wave PAW DFT in our DFT code, with waves that fade out about a cutoff of 510 eV and end at 561, the one k-point (¼, ¼, ¼) and 0.01 eV of Gaussian smearing. The meta-GGA r²SCAN and the screened hybrid HSE06 each relaxed all the atoms, at a fixed lattice. The learned potential PET-MAD, which knows no charge, relaxed 11 starts of the bare defect and 15 with the passivant, and proposed their forms. Rough neutral single points, and then the relaxed states' orbitals, suggested which charges could be stable with the Fermi level between about -1.6 and 4.7 eV on HSE06's scale below. No charge past ±4 was tried, nor past ±2 in a cell that differs from the clean one only by an O atom or an added H. r²SCAN relaxed the likeliest forms, and any that were built by rule, with the charge +1, 0 or −1 when bare and +2, +1, 0, −1 or −2 with the passivant. HSE06 relaxed the lowest of them, and further starts. Each charge's lowest state was then solved again with a free spin and a search for lower electronic states. A charge counts only if it stays at the defect, and its periodic images are removed by this study's own solution of Komsa and Pasquarello's model for layered dielectrics. The single points are only of the charges that HSE06 holds. So small a cell can't show a shallow level. A layer's band edges are calculated apart, in the same functional on a k-mesh, and lined up by the potential at its inner atoms. They are the bulk material's, and lack a thin layer's confinement, though a monolayer's are those of the lone sheet. A crystal's have r²SCAN's shift from spin–orbit coupling, which nothing else has, and a glass's lie in the tails of its bands. No energy has vibrations or temperature.", "known_errors": "Against 10 measured activation energies of H₂'s reaction with dangling bonds and of the H's loss, with zero-point terms, HSE06 was 0.35 eV off on average (16% of their size). That missed our marks, but beat predicting no change between like cases. The others' mean misses were: HISS 0.36 eV (17%), r²SCAN 0.39 eV (18%). At the Si and Ge of a channel, its barriers counted from H₂ in the gas were on average 0.33 eV too low (21%), and its energies to free an H atom 0.48 eV too high (18%). Some of the measured barriers count from H₂ dissolved in the oxide, which could move that first error by 0.1 eV (6%) either way. Those are all in Si, SiGe, SiC or SiO₂, and no other material's, passivant's or step's energy was checked. r²SCAN's anharmonic X–H stretches were on average 2.6% from 12 measured ones, some of them on free surfaces. That failed our check, as it did no better between like cases than predicting no change. Against 10 measured levels of dangling bonds at Si and SiC under SiO₂, HSE06 was 0.58 eV off on average (28% of the gap). That failed our check, as it did no better between like cases than predicting no change. On Si its +1/0 levels were on average 0.31 eV too low (28%), and its 0/−1 levels 0.13 eV too high (12%). On SiC those of a C adatom over a second-layer C, which may not be the measured centre, were 2.01 eV too high (62%). On the hollow site, which was tried afterwards, its +1/0 level was 0.43 eV too low (13%), and its 0/−1 level 0.92 eV too high (28%). Against 46 measured levels of main-group defects in bulk crystals, placed in the middle of such stacks' channels, HSE06 gave a value for 43, and was 0.13 eV off on average (7% of the gap). That missed our marks, but beat predicting no change between like cases. Against 24 measured levels of transition metals placed likewise, HSE06 was 0.18 eV off on average (13% of the gap). That passed our check. Against 9 measured levels in insulators, which are less surely assigned, HSE06 gave a value for 7, and was 0.54 eV off on average (8% of the insulator's calculated gap), mostly too low. That missed our marks, but beat predicting no change between like cases. Against 36 measured valence offsets at insulators, HSE06 was 0.73 eV off on average (36% of their size), mostly too low. That missed our marks, but beat predicting no change between like cases. HSE06's isotropic hyperfine couplings were a median of 22% from 9 measured ones. That missed our marks, but beat predicting no change between like cases. A 4×4 k-mesh moved r²SCAN's formation energies of seven defects by up to 0.03 eV (about 1%) in a stack on Si that is 12 Å wide, and a Si vacancy's by 0.18 eV (about 5%) in one of 11 Å. The search for forms had one round unless the method says two, and it can miss a lower one, above all in a glass. After one round, a harder search put some charge over 0.1 eV lower in r²SCAN in 18 of 70 random defects, by 0.55 eV on average (19% of those formation energies) and up to 1.3. After two, a third round did so in 8 of 50 others, by 0.47 eV on average (23% of those formation energies) and up to 1.0. A state with fewer than two unpaired electrons had our DFT code's light search for lower electronic states, and its standard one lowered none of 180 such states. In 139 defects, VASP's r²SCAN levels on the same structures differed by 0.02 eV on average (0.8% of the first layer's HSE06 gap). In 73 cases drawn at random, a wider search from another seed found a passivated form over 0.1 eV lower in r²SCAN for 21, by up to 3.44 eV (74% of its binding energy). In 69 cases, VASP's r²SCAN binding energy on the same structures differed by 0.03 eV on average (0.5%).", "notes": ["With the passivant: At a level outside the gap of 4H-SiC, one of the two charges would in time give its carrier to those bands. It stays at the defect here, since this thin cell's gap is wider or its own atoms hold it."], "conventions": "Edges, levels and orbitals count from each functional's own valence edge of 4H-SiC, where that layer comes nearest to the bare defect. A built-in field makes that edge vary with depth, which moves any energy that changes the charge. A binding energy is what it takes to remove the passivant, and a reaction energy is negative where passivation gives energy off. A solid element has its r²SCAN structure, a dense k-mesh, and no spin unless it's Cr, Mn, Fe, Co or Ni. An energy at an edge or at mid-gap has the Fermi level there in 4H-SiC, and each defect in its lowest held charge. Atoms keep their numbers in the clean stack, added ones follow those, and z runs across the layers. Each near atom is at its periodic image nearest the defect, so a bond may cross the cell's edge. An IAO charge is an atom's charge in our DFT code's intrinsic atomic orbitals.", "band_edges_eV": {"HSE06": {"4H-SiC": {"valence": 0.0, "conduction": 3.13}, "amorphous SiO₂": {"valence": -2.53, "conduction": 4.94}}, "HISS": {"4H-SiC": {"valence": 0.0, "conduction": 3.67}, "amorphous SiO₂": {"valence": -2.92, "conduction": 5.62}}, "TASK": {"4H-SiC": {"valence": 0.0, "conduction": 2.96}, "amorphous SiO₂": {"valence": -2.37, "conduction": 6.13}}, "r²SCAN": {"4H-SiC": {"valence": 0.0, "conduction": 2.6}, "amorphous SiO₂": {"valence": -2.12, "conduction": 4.24}}, "G₀W₀ from HSE06, in the bulk crystal, on HSE06's scale, with no like correction to the defect's levels": {"known_error": "G₀W₀'s edges aren't shown to be better than the hybrids'. It has no vertex terms or vibrations, its gap of Si is 1.41 eV, or 26% over the 1.12 measured at room temperature, and a start from r²SCAN made seven crystals' gaps 6 to 15% narrower.", "4H-SiC": {"valence": -0.68, "conduction": 3.01}}}, "reaction_energy_at_mid-gap_eV": {"exchanging atoms with α-rhombohedral B and Si": {"HSE06": -0.44, "HISS": -0.31, "r²SCAN": -0.33}}, "effect on the gap of 4H-SiC": {"bare, it has a deep level in the gap; with the passivant, it is neutral across the gap": ["HSE06", "HISS", "TASK", "r²SCAN"]}, "lowest_held_charges_as_the_Fermi_level_rises_through_that_gap": {"bare": {"HSE06": ["+1", "0", "−1"], "HISS": ["+1", "0", "−1"], "TASK": ["+1", "0", "−1"], "r²SCAN": ["+1", "0", "−1"]}, "passivated": {"HSE06": ["0"], "HISS": ["0"], "TASK": ["0"], "r²SCAN": ["0"]}}, "charge_transition_levels_eV": {"bare": {"+1/0": {"HSE06": 1.39, "HISS": 1.64, "TASK": 1.03, "r²SCAN": 0.91}, "0/−1": {"HSE06": 2.76, "HISS": 3.22, "TASK": 2.59, "r²SCAN": 2.37}}, "passivated": {"0/−1": {"HSE06": 3.44, "HISS": 3.89, "TASK": 3.28, "r²SCAN": 2.96}, "−1/−2": {"HSE06": 3.87, "HISS": 4.37, "TASK": 3.55, "r²SCAN": 3.44}}}, "agreement_of_the_functionals": {"all_give_the_reaction_with_the_elements_one_sign": true}, "bare_at_mid-gap_in_HSE06": [{"charge": "0", "net_spin_moment_mu_B": 1, "atoms": [{"atom": "Si157", "bonds_angstrom": {"N148": 1.772, "C144": 1.898, "C158": 1.91}, "bond_angles_degrees": [102.7, 110.5, 115.6], "iao_charge": 0.87, "iao_charge_in_the_clean_stack": 1.03}], "largest_move_of_a_host_atom_angstrom": {"within 5 Å": 0.01, "beyond": 0.01}, "hirshfeld_spins": {"Si157": 0.61}, "hyperfine_couplings_MHz": [{"atom": "Si157", "isotope": "Si-29", "isotropic": -701.7, "principal_values": [-840.3, -632.7, -632.1]}, {"atom": "C158", "isotope": "C-13", "isotropic": 38.6, "principal_values": [33.1, 33.5, 49.3]}, {"atom": "C144", "isotope": "C-13", "isotropic": 34.0, "principal_values": [28.1, 28.3, 45.7]}, {"atom": "Si139", "isotope": "Si-29", "isotropic": -28.0, "principal_values": [-33.5, -25.5, -25.0]}], "localised_orbitals": [{"eV": 0.8, "spin": "up", "filling": 1.0, "share_on_the_near_atoms": 0.87, "largest_shares": {"Si157": 0.52, "C144": 0.08}}, {"eV": 3.34, "spin": "down", "filling": 0.0, "share_on_the_near_atoms": 0.81, "largest_shares": {"Si157": 0.48}}], "included_correction_for_periodic_images_eV": 0.0}], "passivated_in_HSE06": [{"charge": "0", "net_spin_moment_mu_B": 0, "atoms": [{"atom": "B252", "bonds_angstrom": {"N148": 1.503, "C144": 1.609, "C158": 1.669}, "bond_angles_degrees": [113.3, 121.2, 122.8], "iao_charge": 0.31}], "new_bonds_angstrom": {"C144–B252": 1.61, "N148–B252": 1.5, "C158–B252": 1.67}, "largest_move_of_a_host_atom_angstrom": {"within 5 Å": 0.2, "beyond": 0.05}, "included_correction_for_periodic_images_eV": 0.0, "near_atoms_angstrom": {"B252": [0.0, 0.0, 0.0], "N148": [1.27, -0.78, 0.16], "C144": [-1.06, -0.71, -0.98], "C158": [-0.12, 1.62, 0.38], "Si129": [2.41, -0.12, -1.09], "Si125": [-0.2, -0.12, -2.64], "Si139": [0.72, 2.4, -1.16], "Si147": [1.4, -2.56, 0.45], "Si143": [-1.04, -2.64, -1.06], "Si137": [-2.86, -0.09, -1.1], "Si151": [-1.86, 2.45, 0.34], "Si174": [0.85, 2.49, 1.76], "C116": [1.58, -0.73, -2.66], "C126": [-0.2, 1.77, -2.67], "C130": [2.47, 1.77, -1.15], "N160": [-0.13, -3.4, 0.26], "C138": [-2.87, 1.79, -1.1]}}, {"charge": "−1", "net_spin_moment_mu_B": 1, "atoms": [{"atom": "B252", "bonds_angstrom": {"N148": 1.55, "C144": 1.642, "C158": 1.696}, "bond_angles_degrees": [113.3, 121.9, 124.7], "iao_charge": 0.04}], "new_bonds_angstrom": {"C144–B252": 1.64, "N148–B252": 1.55, "C158–B252": 1.7}, "largest_move_of_a_host_atom_angstrom": {"within 5 Å": 0.16, "beyond": 0.04}, "hirshfeld_spins": {"B252": 0.27, "Si125": 0.09, "Si129": 0.07, "Si139": 0.07}, "hyperfine_couplings_MHz": [{"atom": "B252", "isotope": "B-11", "isotropic": 37.1, "principal_values": [11.3, 11.7, 88.3]}, {"atom": "Si139", "isotope": "Si-29", "isotropic": -35.9, "principal_values": [-40.6, -33.9, -33.1]}, {"atom": "Si129", "isotope": "Si-29", "isotropic": -16.1, "principal_values": [-21.7, -13.6, -12.9]}, {"atom": "Si125", "isotope": "Si-29", "isotropic": -8.1, "principal_values": [-16.8, -4.2, -3.5]}], "localised_orbitals": [{"eV": 3.08, "spin": "up", "filling": 1.0, "share_on_the_near_atoms": 0.76, "largest_shares": {"B252": 0.29, "Si125": 0.07, "N148": 0.06, "Si139": 0.05}}], "included_correction_for_periodic_images_eV": 0.06}, {"charge": "−2", "net_spin_moment_mu_B": 0, "atoms": [{"atom": "B252", "bonds_angstrom": {"N148": 1.587, "C144": 1.677, "C158": 1.74}, "bond_angles_degrees": [112.4, 120.4, 124.1], "iao_charge": -0.15}], "new_bonds_angstrom": {"C144–B252": 1.68, "N148–B252": 1.59, "C158–B252": 1.74}, "largest_move_of_a_host_atom_angstrom": {"within 5 Å": 0.18, "beyond": 0.05}, "localised_orbitals": [{"eV": 3.22, "spin": "both", "filling": 1.0, "share_on_the_near_atoms": 0.75, "largest_shares": {"B252": 0.25, "Si125": 0.08, "Si129": 0.06, "Si139": 0.05}}], "included_correction_for_periodic_images_eV": 0.23}], "charges_tried_and_not_held_with_the_passivant": {"r²SCAN": {"+2": "a hole lay in the stack's own filled states, wholly or in part", "+1": "a hole lay in the stack's own filled states, wholly or in part"}}, "run_times": ["r²SCAN relaxation in our DFT code, 5 runs (250 to 251 atoms): 35 to 117 s each on 16 vCPUs (AMD EPYC, Intel Xeon).", "search of the defect's forms with the learned potential PET-MAD, 2 runs (250 atoms): 227 to 358 s each on 16 vCPUs (AMD EPYC).", "r²SCAN single point with a search for lower states in our DFT code, 4 runs (250 to 251 atoms): 76 to 126 s each on 16 vCPUs (AMD EPYC, Intel Xeon).", "r²SCAN rough single points on the proposed forms in our DFT code, 3 runs (250 atoms): 17 to 116 s each on 16 vCPUs (AMD EPYC, Intel Xeon).", "HSE06 relaxation in our DFT code (251 atoms): 246 s on 16 vCPUs (AMD EPYC).", "HSE06 single point with a search for lower states in our DFT code, 4 runs (250 to 251 atoms): 25 to 31 s each on one H200.", "HSE06 relaxation in our DFT code, 3 runs (250 atoms): 13 to 21 s each on one H200.", "HISS single point with a search for lower states in our DFT code, 4 runs (250 to 251 atoms): 41 to 48 s each on one H200.", "TASK single point with a search for lower states in our DFT code, 4 runs (250 to 251 atoms): 71 to 186 s each on 16 vCPUs (AMD EPYC, Intel Xeon).", "r²SCAN relaxation in our DFT code, 8 runs (250 atoms): 11 to 22 s each on one H100.", "r²SCAN single point with a search for lower states in our DFT code, 3 runs (250 atoms): 10 to 16 s each on one H100.", "HSE06 relaxation in our DFT code, 3 runs (250 atoms): 12 to 18 s each on one H100.", "HSE06 single point with a search for lower states in our DFT code, 3 runs (250 atoms): 30 to 35 s each on one H100.", "HISS single point with a search for lower states in our DFT code, 3 runs (250 atoms): 42 to 44 s each on one H100.", "TASK single point with a search for lower states in our DFT code, 3 runs (250 atoms): 12 to 21 s each on one H100."]}